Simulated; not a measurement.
{"formula": "Sr2Co2O5", "space_group": "Ima2", "property": "relaxed structure and ground state", "method": {"name": "vdW-DF-cx", "program": "VASP 6.6.1", "in_general": "The crystal is relaxed with density functional theory in VASP, a plane-wave PAW code, using vdW-DF-cx, a nonlocal van der Waals functional, with spin. DFT starts from a learned potential's guess (PET-MAD or PET-OMat) where that lies near the starting structure, and from the starting structure too where the guess goes far. A few collinear magnetic orders are tried wherever a moment survives, and the relaxation keeps the starting symmetry unless such an order lowers it. All this is at 0 K, for perfectly ordered crystals, without zero-point energy, spin–orbit coupling or a Hubbard U. VASP gives the energies, forces and stresses, and our own optimiser moves the atoms and the cell, with the stress corrected for the finite cutoff.", "caveats": ["This functional's exchange is a GGA's, which makes a magnetic insulator's gap far too narrow, or closes it. In our test rev-vdW-DF2 gave NiCl₂ 1.0 eV, where HSE06 gave 4.2.", "The ground state's runs didn't search the filling of the open d or f shell, so a state of lower energy, perhaps with a gap, may have been missed."]}, "notes": ["This functional's exchange is a GGA's, which makes a magnetic insulator's gap far too narrow, or closes it. In our test rev-vdW-DF2 gave NiCl₂ 1.0 eV, where HSE06 gave 4.2."], "values": {"volume_Å3_per_atom": 12.75, "density_g_per_cm3": 5.4, "formation_energy_eV_per_atom": -1.934, "band_gap_eV": 0.0, "magnetic_order": "ferrimagnetic", "net_spin_moment_μB_per_formula_unit": 1.15, "largest_atomic_spin_moment_μB": 2.44}, "structure": {"cell": {"a": 16.14, "b": 5.365, "c": 5.3}, "sites": [["Sr", "8c", 0.1102, 0.0072, 0], ["Co", "4a", 0, 0, 0.4974], ["Co", "4b", 0.25, 0.5652, 0.0378], ["O", "4b", 0.25, 0.6071, 0.3965], ["O", "8c", 0.003, 0.7488, 0.2492], ["O", "8c", 0.1419, 0.021, 0.4904]], "relaxed_in": "vdW-DF-cx", "starting_structure": "a measured one from the Crystallography Open Database", "before_relaxation": {"space_group": "Ima2", "cell": {"a": 15.778, "b": 5.574, "c": 5.47}, "sites": [["Sr", "8c", 0.1116, 0.0102, 0], ["Co", "4a", 0, 0, 0.496], ["Co", "4b", 0.25, 0.563, 0.02], ["O", "4b", 0.25, 0.6284, 0.372], ["O", "8c", 0.0055, 0.7456, 0.249], ["O", "8c", 0.1425, 0.0376, 0.504]]}}, "measured": ["Measured at an unlisted temperature: a = 15.778 Å, b = 5.574 Å and c = 5.470 Å (Solid State Sciences 10, 1924, 2008; COD 1528661). The relaxed volume is 4.6% smaller. In the measured cell, the relaxed fractional coordinates put every atom within 0.18 Å of its measured place."], "notes_on_the_results": {"notes": ["Relaxed Sr₂Co₂O₅: space group Ima2, 18 atoms in the primitive cell, 12.75 Å³ per atom, 5.40 g/cm³", "Neighbours: Sr has 9 O at 2.40 to 2.88 Å. Co1 has 6 O (2 at 1.88, 2 at 1.89 and 2 at 2.29 Å) [CoO₆ octahedron, uneven bonds]. Co2 has 4 O (2 at 1.82 and 2 at 1.91 Å) [CoO₄, with angles of 100, 106 and 146°]. O1 has 2 Co at 1.91 Å (120° apart) and 2 Sr at 2.40 Å. O2 has 2 Co at 1.88 and 1.89 Å (177° apart) and 4 Sr (2 at 2.58, 1 at 2.60 and 1 at 2.61 Å). O3 has 2 Co at 1.82 and 2.29 Å (160° apart) and 4 Sr at 2.58 to 2.88 Å. The shortest Sr–Co distance is 3.18 Å, Co–Co 3.31 Å and Sr–Sr 3.56 Å.", "Formation energy: −1.934 eV per atom, from fcc Sr (space group Fm-3m), ferromagnetic hcp Co (space group P6_3/mmc) and O₂ molecules.", "Magnetism: ferrimagnetic, with a net moment of 1.15 μB per formula unit (μ₀M = 0.116 T). Spins are parallel out to 3.77 Å, and opposed in all of the Co1–Co2 pairs at 4.06 Å and in none of the Co2–Co2 pairs at 4.30 Å. The pairs that O bridges at over 140° are Co–O–Co at 3.77 Å (177°), all parallel; and Co–O–Co at 4.06 Å (160°), all opposed. The moments within atomic spheres, whose radii are about 0.4 of each atom's shortest bond and so grow with it, are Co1 −1.96, Co2 2.44, O1 0.36, O2 −0.16, O3 0.20 μB.", "This is the lowest state found from 11 collinear starts. On the structure relaxed from parallel spins, rougher runs with fewer k-points give the states these energies in meV per Co, by the share of pairs that are opposed: this order (none of Co2–Co2 at 3.33 Å, none of Co1–Co1 at 3.78 Å and all of Co1–Co2 at 4.04 Å), −92; all of Co2–Co2 at 3.33 Å, none of Co1–Co1 at 3.78 Å and half of Co1–Co2 at 4.04 Å, −70; none of Co2–Co2 at 3.33 Å, none of Co1–Co1 at 3.78 Å and half of Co1–Co2 at 4.04 Å, −47; parallel, 0; all of Co2–Co2 at 3.33 Å, all of Co1–Co1 at 3.78 Å and all of Co1–Co2 at 4.04 Å, +39. With each relaxed and with the full k-points, this state lies 95 meV per Co below parallel spins. The list leaves out further states, from −25 up.", "Band gap (vdW-DF-cx): none, so it is a metal. The density of states at the Fermi level, averaged over about 0.1 eV, is 0.37 per eV per atom. Its spin polarisation is 58%, in favour of the majority spin."]}, "run_times": {"this_calculation": ["VASP, vdW-DF-cx single point, 14 runs: from 1.7 min (18 atoms, 64 k-points, light settings) to 15 min (36 atoms, 32 k-points, spin-polarised, light settings) on 32 vCPUs, summing to 91 min.", "The learned potential PET-OMat, finite-difference Hessian to precondition DFT's relaxation, 2 runs (18 atoms): 8 s each on 4 vCPUs (Intel Xeon).", "VASP, vdW-DF-cx relaxation, 2 runs (18 atoms, 120 k-points, spin-polarised): 14 min (4 steps) and 18 min (5 steps) on 32 vCPUs (AMD EPYC).", "VASP, vdW-DF-cx single point with band energies (18 atoms, 240 k-points, bands at 106 k-points, spin-polarised): 13 min on 32 vCPUs (AMD EPYC).", "Together these used 72 vCPU-hours."]}}